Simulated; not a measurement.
{"formula": "Ag4SiO4", "space_group": "P4_2/n", "property": "Seebeck coefficient against doping and temperature", "of": {"carriers": "electrons"}, "method": {"name": "Boltzmann equation at a constant relaxation time, on HSE06's bands with spin–orbit coupling, as our own script fitted them to its levels and r²SCAN's", "program": "The DFT code and BoltzTraP2 26.3.1", "known_error": "In our tests on 16 doped crystals with gaps under 1 eV in r²SCAN, it missed 66 measured coefficients by 20 μV/K in the median, and nine in ten by under 70."}, "notes": ["BoltzTraP2 interpolated the bands from 77 k-points that symmetry leaves distinct, and misses further points near the edges by about 1 meV.", "Each mass is that of one parabolic band with as many electrons and the same conductivity or Seebeck coefficient.", "The values without an axis are for grains of all orientations side by side.", "While one sign of carrier conducts, the coefficient depends on how the relaxation time changes with energy, and not on its length. The second set of values has scattering in proportion to the density of states, which in doped crystals missed measurements by more, nearly always falling short, and sometimes had the wrong sign.", "The highest power factor is sought among the dopings of 10¹⁷ to 10²¹ per cm³ that give the coefficient the carriers' own sign, and leave the Fermi level within 0.5 eV of the gap.", "Doping only moves the Fermi level in the static crystal's bands, which is crude at 10²¹ per cm³. Phonon drag and polarons are left out, and whether the crystal can be so doped or so heated isn't calculated.", "The remaining notes are on the crystal's structure and ground state.", "r²SCAN puts Cu's and Ag's filled d levels too high, so such a compound's gap is typically 0.8 to 1.5 eV too narrow, and can close."], "caution": "Some of these results are doubtful; see the notes after them.", "structure": {"origin_choice": 2, "cell": {"a": 7.415, "c": 4.758}, "sites": [["Ag", "8g", 0.0733, 0.6389, 0.208], ["Si", "2a", 0.25, 0.25, 0.25], ["O", "8g", 0.0794, 0.1871, 0.0549]], "relaxed_in": "r²SCAN", "starting_structure": "a measured one from the Crystallography Open Database"}, "values": {"net_doping_per_cm3": [1e+18, 1e+19, 1e+20, 1e+21], "seebeck_coefficient_microvolt_per_K": {"300 K": [-463, -268, -102, -27], "600 K": [-553, -356, -171, -50], "900 K": [-607, -409, -218, -70]}, "seebeck_coefficient_with_scattering_by_density_of_states_microvolt_per_K": {"300 K": [-412, -222, -72, -14], "600 K": [-504, -308, -129, -26], "900 K": [-555, -358, -170, -35]}, "seebeck_coefficient_by_axis_microvolt_per_K": {"a": {"300 K": [-462, -268, -102, -27], "600 K": [-552, -355, -170, -49], "900 K": [-605, -407, -216, -67]}, "c": {"300 K": [-464, -270, -104, -27], "600 K": [-556, -359, -174, -53], "900 K": [-611, -414, -223, -79]}}, "conductivity_over_relaxation_time_1e18_per_ohm_m_s": {"300 K": [0.036, 0.35, 3.5, 29], "600 K": [0.034, 0.34, 3.4, 29], "900 K": [0.033, 0.33, 3.3, 28]}, "conductivity_over_relaxation_time_by_axis_1e18_per_ohm_m_s": {"a": {"300 K": [0.04, 0.4, 3.9, 32], "600 K": [0.038, 0.38, 3.7, 32], "900 K": [0.037, 0.37, 3.6, 30]}, "c": {"300 K": [0.027, 0.27, 2.6, 24], "600 K": [0.026, 0.26, 2.6, 24], "900 K": [0.026, 0.26, 2.6, 24]}}, "undoped_seebeck_coefficient_microvolt_per_K": {"900 K": -355}, "undoped_seebeck_coefficient_with_scattering_by_density_of_states_microvolt_per_K": {"900 K": -870}, "undoped_seebeck_coefficient_by_axis_microvolt_per_K": {"a": {"900 K": -345}, "c": {"900 K": -385}}, "undoped_conductivity_over_relaxation_time_1e18_per_ohm_m_s": {"900 K": 7.1e-05}, "undoped_conductivity_over_relaxation_time_by_axis_1e18_per_ohm_m_s": {"a": {"900 K": 7.9e-05}, "c": {"900 K": 5.4e-05}}, "undoped_carriers_of_each_sign_per_cm3": {"900 K": 1400000000000000.0}, "fermi_level_above_the_conduction_band_bottom_eV": {"300 K": [-0.07, -0.01, 0.09, 0.42], "600 K": [-0.2, -0.08, 0.07, 0.41], "900 K": [-0.35, -0.17, 0.03, 0.4]}, "conductivity_mass_in_electron_masses": {"300 K": [0.79, 0.79, 0.81, 0.96], "600 K": [0.82, 0.82, 0.84, 0.97], "900 K": [0.85, 0.85, 0.87, 1.0]}, "seebeck_mass_in_electron_masses": {"300 K": [0.79, 0.79, 0.8, 0.89], "600 K": [0.79, 0.8, 0.8, 0.85], "900 K": [0.8, 0.8, 0.81, 0.8]}, "highest_power_factor_over_relaxation_time_1e10_W_per_m_K2_s": {"300 K": 3.7, "600 K": 10, "900 K": 18}, "doping_at_that_power_factor_per_cm3": {"300 K": 6e+19, "600 K": 2e+20, "900 K": 3e+20}, "seebeck_coefficient_at_that_power_factor_microvolt_per_K": {"300 K": -130, "600 K": -136, "900 K": -137}, "gap_of_these_bands_eV": 1.84}, "ground_state": {"method": "r²SCAN", "program": "dft", "energy_above_hull_meV_per_atom": 0, "magnetic_order": "none"}, "notes_on_the_results": {"notes": ["The bands are r²SCAN's, corrected by a fit to HSE06's own levels at 37 k-points. Near the edges the fit misses a point that is left out of it by about 1 meV, on average.", "The bands have a gap of 1.84 eV, against a gap of 0.97 eV in r²SCAN with spin–orbit coupling.", "Within 0.3 eV of their bottom, the conduction bands have minima at Γ (one valley).", "The undoped values hang on the gap, and the coefficient above all on the assumption that electrons and holes have the same relaxation time. At 900 K they hold only for a perfect crystal, since a real one's defects can outnumber so few carriers. At 900 K the coefficient can be tens of μV/K off, since the sums count no state over 18 kT from the Fermi level. At 300 and 600 K the gap is too wide for the sums to give them."]}, "run_times": {"this_property": ["r²SCAN+SOC single point with band energies, 5 runs (18 atoms, 72 k-points): from 14 s (bands at 3 k-points) to 38 s (bands at 42 k-points) on 16 vCPUs (AMD EPYC), summing to 2.0 min.", "Gaussian-process model of a hybrid's correction to the bands, 3 runs: 1 s each on 4 vCPUs (AMD EPYC), summing to 3 s.", "HSE06+SOC single point with band energies, 4 runs (18 atoms, 16 k-points, light settings): from 55 s to 75 s (both of those: bands at 6 k-points) on 32 vCPUs (AMD EPYC), summing to 4.6 min.", "BoltzTraP2, band interpolation and Boltzmann transport (18 atoms, 8 bands, 77 irreducible k-points): 4 s on 4 vCPUs (AMD EPYC).", "BoltzTraP2, band interpolation and search for valleys (18 atoms, 8 bands, 77 irreducible k-points): 2 s on 4 vCPUs (AMD EPYC).", "Together these used 3.0 vCPU-hours."]}}